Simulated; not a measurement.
{"formula": "AlN", "crystal": "AlN", "space_group": "P6_3mc", "property": "the lattice thermal conductivity of a pure crystal", "method": {"programs": "VASP 6.6.1 for the forces, phono3py 4.13 for three-phonon scattering and the Boltzmann equation, FourPhonon 1.3 for four-phonon scattering, and our own scripts for the sum over the three lowest branches, isotope scattering (by Tamura's formula), relaxations and force constants", "steps": ["The pure crystal was relaxed in each method, at 0 K and with no thermal expansion. HSE06's was relaxed in r²SCAN with the hybrid's change in the forces and stress added, as found in a supercell of 72 atoms.", "Its harmonic force constants come from moving each atom by ±0.02 Å, in r²SCAN in a supercell of 192 atoms. HSE06's and PBEsol's are those, plus the method's own difference from r²SCAN in 72 atoms. Each supercell has one k-point, away from Γ, and a cutoff of 420 eV. The dipoles' long-range part has VASP's Born charges in PBEsol, and the electronic permittivity in r²SCAN from our DFT code. It's multiplied by 1.01 in HSE06 and 0.92 in PBEsol, as fitted to their distant force constants.", "Its third- and fourth-order constants were fitted to the forces in small, randomly shaken supercells, in r²SCAN and in PBEsol. HSE06 has no fit of its own. It takes r²SCAN's, with the third order multiplied by 0.99, the ratio of the two methods' cubic forces in one shaken supercell.", "The conductivity is the lattice's alone, with three-phonon, four-phonon and natural isotope scattering, and is a mean over directions unless one is named. Relaxation times were summed over a mesh of 10,625 wavevectors, except in the three lowest branches, which our own script summed over 6,000 distinct ones that crowd towards Γ. There the three- and four-phonon rates are interpolated, with the three-phonon ones near Γ calculated on meshes two and four times as fine. For longer waves than were calculated, both are taken to fall as the square of the frequency. What the full solution of the Boltzmann equation adds to the relaxation times' result was taken from a mesh of 2,025 wavevectors, and the tunnelling between branches was added."], "known_error": "Against measurements on 12 pure diamond, zincblende and wurtzite crystals at 300 K, the conductivity is typically off by 6% in r²SCAN, 7% in HSE06 and 8% in PBEsol, and ten are within 20% in every method. CdTe and ZnTe are 22 to 64% too high, though those samples conduct about a quarter less than handbooks give. No oxide, and no other structure, was among them. "}, "results": {"r²SCAN": {"mean_conductivity_W_per_m_K": {"200 K": 724, "300 K": 339, "400 K": 219, "600 K": 129}, "at_300_K_W_per_m_K": {"across c": 347, "along c": 324, "with no isotope scattering": 340, "with boundaries that limit free paths to 20 nm": 36.8, "with boundaries that limit free paths to 100 nm": 103, "with boundaries that limit free paths to 1000 nm": 227}, "below_which_10_50_and_90_percent_of_the_heat_is_carried_by_relaxation_times_at_300_K": {"frequency_THz": [1.5, 5.4, 11], "free_path_nm": [45, 280]}, "highest_phonon_THz": 27.7, "the_three_speeds_of_sound_averaged_over_directions_km_per_s": [6.13, 6.42, 11.0]}, "HSE06": {"mean_conductivity_W_per_m_K": {"200 K": 712, "300 K": 334, "400 K": 216, "600 K": 127}, "at_300_K_W_per_m_K": {"across c": 342, "along c": 320, "with no isotope scattering": 335, "with boundaries that limit free paths to 20 nm": 36.8, "with boundaries that limit free paths to 100 nm": 102, "with boundaries that limit free paths to 1000 nm": 224}, "below_which_10_50_and_90_percent_of_the_heat_is_carried_by_relaxation_times_at_300_K": {"frequency_THz": [1.5, 5.3, 11], "free_path_nm": [45, 280]}, "highest_phonon_THz": 27.7, "the_three_speeds_of_sound_averaged_over_directions_km_per_s": [6.08, 6.35, 10.9]}, "PBEsol": {"mean_conductivity_W_per_m_K": {"200 K": 644, "300 K": 308, "400 K": 201, "600 K": 118}, "at_300_K_W_per_m_K": {"across c": 314, "along c": 297, "with no isotope scattering": 309, "with boundaries that limit free paths to 20 nm": 35.5, "with boundaries that limit free paths to 100 nm": 97.6, "with boundaries that limit free paths to 1000 nm": 211}, "below_which_10_50_and_90_percent_of_the_heat_is_carried_by_relaxation_times_at_300_K": {"frequency_THz": [1.5, 5.2, 10], "free_path_nm": [42, 260]}, "highest_phonon_THz": 26.8, "the_three_speeds_of_sound_averaged_over_directions_km_per_s": [5.82, 6.08, 10.6]}}, "structure": {"cell_in_Å": {"r²SCAN": {"a": 3.105, "c": 4.976}, "HSE06": {"a": 3.104, "c": 4.975}, "PBEsol": {"a": 3.113, "c": 4.982}}, "sites_in_r²SCAN": [["Al", "2b", 0.3333, 0.6667, 0.0017], ["N", "2b", 0.3333, 0.6667, 0.3833]], "starting_structure": "a measured one from the Crystallography Open Database"}, "run_times": ["r²SCAN relaxation of the host in VASP (4 atoms): 47 s on 16 vCPUs (AMD EPYC).", "r²SCAN single point of the host's supercell in VASP, 36 runs (72 to 192 atoms): 32 to 402 s each on 32 vCPUs (AMD EPYC, Intel Xeon).", "r²SCAN force constants of the host in VASP, 4 runs (192 atoms): 1,041 to 1,207 s each on 32 vCPUs (AMD EPYC, Intel Xeon).", "the choice of shaken supercells: 2 s on 4 vCPUs (AMD EPYC).", "r²SCAN forces in a shaken supercell of the host in VASP, 54 runs (16 to 32 atoms): 38 to 367 s each on 16 vCPUs (AMD EPYC, Intel Xeon).", "PBEsol relaxation of the host in VASP (4 atoms): 37 s on 16 vCPUs (AMD EPYC).", "PBEsol Born charges of the host in VASP (4 atoms): 27 s on 32 vCPUs (AMD EPYC).", "the fit of the host's anharmonic force constants, 2 runs: 4 s each on 16 vCPUs (AMD EPYC).", "three-phonon and isotope scattering in phono3py, 3 runs: 566 to 1,104 s each on 16 vCPUs (AMD EPYC).", "four-phonon scattering in FourPhonon, 12 runs: 28 to 43 s each on 16 vCPUs (AMD EPYC, Intel Xeon).", "three-phonon scattering near Γ, on finer meshes, in phono3py, 15 runs: 145 to 628 s each on 16 vCPUs (AMD EPYC, Intel Xeon).", "the pure crystal's Boltzmann equation in phono3py, 3 runs: 95 to 118 s each on 16 vCPUs (AMD EPYC, Intel Xeon).", "HSE06 single point of the host's supercell in VASP, 20 runs (72 atoms): 97 to 235 s each on 32 vCPUs (AMD EPYC, Intel Xeon).", "r²SCAN relaxation of the host, with the hybrid's change in its forces and stress added, in VASP, 2 runs (4 atoms): 21 to 61 s each on 16 vCPUs (AMD EPYC, Intel Xeon).", "HSE06 force constants of the host in VASP, 4 runs (72 atoms): 397 to 449 s each on 32 vCPUs (AMD EPYC).", "r²SCAN force constants of the host in VASP, 4 runs (72 atoms): 244 to 302 s each on 16 vCPUs (AMD EPYC).", "PBEsol single point of the host's supercell in VASP, 3 runs (72 atoms): 22 to 25 s each on 32 vCPUs (AMD EPYC).", "PBEsol force constants of the host in VASP, 4 runs (72 atoms): 127 to 134 s each on 16 vCPUs (AMD EPYC).", "PBEsol forces in a shaken supercell of the host in VASP, 54 runs (16 to 32 atoms): 20 to 147 s each on 16 vCPUs (AMD EPYC, Intel Xeon)."]}